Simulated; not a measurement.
{"formula": "Ba2CaO3", "space_group": "P-3m1", "property": "electric field gradients and quadrupole couplings", "method": {"name": "r²SCAN", "program": "dft", "known_error": "In our tests on 74 crystals, 83 quadrupole couplings of various elements lay typically 10% from the measured ones, and within 25% four times in five, though small ones can be far off."}, "notes": ["The gradients are for atoms at rest. Vzz is the tensor's principal value of largest size. A coupling is the size of eQVzz/h, for the isotope's tabulated quadrupole moment Q (Stone, IAEA, INDC(NDS)-0833, 2021). A site's number counts its element's sites in the structure's order.", "The remaining notes are on the crystal's structure and ground state.", "The gap in r²SCAN is typically 20 to 30% too narrow, by our tests."], "values": {"sites": {"Ba": {"Vzz_1e21_V_per_m2": -9.75, "asymmetry": 0.0, "isotope": "137Ba", "quadrupole_coupling_size_MHz": 55.6, "highest_NQR_line_MHz": 27.8}, "Ca": {"Vzz_1e21_V_per_m2": 2.44, "asymmetry": 0.0, "isotope": "43Ca", "quadrupole_coupling_size_MHz": 2.4, "highest_NQR_line_MHz": 0.515}, "O1": {"Vzz_1e21_V_per_m2": 0.23, "asymmetry": 0.0, "Vzz_axis": "along c", "isotope": "17O", "quadrupole_coupling_size_MHz": 0.141, "highest_NQR_line_MHz": 0.042}, "O2": {"Vzz_1e21_V_per_m2": -0.57, "asymmetry": 0.0, "Vzz_axis": "along c", "isotope": "17O", "quadrupole_coupling_size_MHz": 0.353, "highest_NQR_line_MHz": 0.106}}}, "structure": {"cell": {"a": 3.728, "c": 9.281}, "sites": [["Ba", "2d", "1/3", "2/3", 0.3205], ["Ca", "1a", 0, 0, 0], ["O", "1b", 0, 0, 0.5], ["O", "2d", "1/3", "2/3", 0.8585]], "relaxed_in": "r²SCAN", "starting_structure": "a calculated one from the Open Quantum Materials Database"}, "ground_state": {"method": "r²SCAN", "program": "dft", "energy_above_hull_meV_per_atom": 89, "magnetic_order": "none"}, "notes_on_the_results": {"notes": ["By Löwdin's projections, O1's p orbital along the axis of Vzz holds 1.66 electrons, and the two across it 1.67 each on average; O2's p orbital along the axis of Vzz holds 1.68 electrons, and the two across it 1.67 each on average. These counts move charge from anions to cations, so they compare only between sites with like neighbours, and to about 0.03 electron. In our tests an imbalance of under 0.2 electron followed the gradient poorly."]}, "run_times": {"this_property": ["r²SCAN single point with electric field gradients (6 atoms, 400 k-points): 5 s on 4 vCPUs (AMD EPYC).", "r²SCAN single point (6 atoms, 400 k-points): 5 s on 4 vCPUs (AMD EPYC).", "Together these used 40 vCPU-seconds."]}}